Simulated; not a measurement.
{"formula": "La2ScCrS6", "space_group": "P2_1/c", "property": "relaxed structure and formation energy", "method": {"name": "r²SCAN", "program": "dft", "known_error": "On compounds other than oxides and halides in our tests, it missed measured formation enthalpies by 0.06 eV per atom and volumes by 1.6% on average. Its competing phases and elements may have used any of our builds. Put on one zero, their energies agreed within 0.13 meV per atom in nine of ten, but about one magnetic run in fifty ended in another state."}, "notes": ["A learned potential took the relaxation's first steps, and DFT finished it. No distortion of lower symmetry was looked for, except any that an order of spins or orbitals brings, so the crystal may be unstable against one.", "The hull is built from a list of measured and predicted phases of these elements, in the same method. Most of those were relaxed by a learned potential and then loosely by DFT, which in a few left the potential's cell as it was.", "In our tests the cohesive energies of 22 transition metals missed by 0.4 eV per atom on average, and a compound carries its elements' errors in proportion.", "A label such as S1 counts that element's sites, in the structure's order.", "Our list of phases has no other structure of this formula, so none was compared.", "r²SCAN can choose the wrong magnetic order, or give one to a crystal that really has none."], "caution": "Some of these results are doubtful; see the notes after them.", "values": {"formation_energy_eV_per_atom": -2.084, "energy_above_hull_meV_per_atom": 13, "cohesive_energy_eV_per_atom": 5.39, "band_gap_eV": 1.4, "gap_is_direct": true, "least_direct_gap_eV": 1.4, "density_g_per_cm3": 4.35, "volume_Å3_per_atom": 21.65, "magnetic_order": "antiferromagnetic", "kind_of_order_is_decided_in_this_method": true, "net_moment_μB_per_formula_unit": 0.0, "dimensions_of_bonding": 3, "is_polar": false, "nearest_neighbours_Å": {"Cr–S": 2.4, "Sc–S": 2.53, "La–S": 2.87}, "neighbours": {"La": "8 S at 2.87 to 3.28 Å [1 more S at 3.80 Å]", "Sc": "6 S (2 at 2.53, 2 at 2.57 and 2 at 2.59 Å) [ScS₆ octahedron]", "Cr": "6 S (2 at 2.40, 2 at 2.43 and 2 at 2.46 Å) [CrS₆ octahedron]", "S1": "1 Cr at 2.40 Å, 1 Sc at 2.53 Å (Cr–S–Sc 147°) and 2 La at 2.87 and 2.89 Å", "S2": "1 Cr at 2.43 Å, 1 Sc at 2.59 Å (Cr–S–Sc 145°) and 3 La (1 at 2.91, 1 at 3.05 and 1 at 3.28 Å)", "S3": "1 Cr at 2.46 Å, 1 Sc at 2.57 Å (Cr–S–Sc 145°) and 3 La (1 at 2.94, 1 at 3.04 and 1 at 3.23 Å)"}, "shortest_distances_of_other_pairs_Å": {"La–Cr": 3.72, "La–Sc": 3.74}, "lowest_mixture_of_other_formulas": [{"formula": "LaCrS3", "space_group": "Pnma", "share_of_atoms": 0.5, "formation_energy_eV_per_atom": -1.802, "structure_is_from": "the Materials Project"}, {"formula": "LaScS3", "space_group": "Pnma", "share_of_atoms": 0.5, "formation_energy_eV_per_atom": -2.393, "structure_is_from": "the Materials Project"}], "energy_above_that_mixture_meV_per_atom": 13}, "structure": {"cell": {"a": 6.489, "b": 7.056, "c": 11.411, "beta": 124.03}, "sites": [["La", "4e", 0.2829, 0.0917, 0.7513], ["Sc", "2a", 0, 0, 0], ["Cr", "2d", 0.5, 0, 0.5], ["S", "4e", 0.1537, 0.021, 0.2576], ["S", "4e", 0.2425, 0.6856, 0.0504], ["S", "4e", 0.3735, 0.199, 0.0516]], "relaxed_in": "r²SCAN", "before_relaxation": {"source": "a calculated one from the Alexandria database", "space_group": "P2_1/c", "cell": {"a": 6.471, "b": 7.063, "c": 11.369, "beta": 123.83}, "sites": [["La", "4e", 0.2855, 0.0943, 0.7518], ["Sc", "2a", 0, 0, 0], ["Cr", "2d", 0.5, 0, 0.5], ["S", "4e", 0.1535, 0.0202, 0.2584], ["S", "4e", 0.242, 0.6846, 0.0507], ["S", "4e", 0.3752, 0.1988, 0.0517]]}}, "notes_on_the_results": {"notes": ["Through its 8 S, La shares faces with 1 Sc and 1 Cr, edges with 4 La, 2 Sc and 2 Cr, and corners with 6 La, 1 Sc and 1 Cr. Through its 6 S, Sc shares faces with 2 La, edges with 4 La, and corners with 2 La and 6 Cr. Through its 6 S, Cr shares faces with 2 La, edges with 4 La, and corners with 2 La and 6 Sc.", "The formation energy is relative to double hcp La, hcp Sc (ferromagnetic in r²SCAN, unlike the real metal; the moments lower that metal by about 40 meV per Sc atom), antiferromagnetic bcc Cr and orthorhombic S₈.", "The band gap is direct, at Γ.", "Without a U, the gap in r²SCAN of a compound with moments on an open d shell can be several times too narrow."]}, "run_times": {"relaxation_and_ground_state": ["The learned potential PET-OMat, first guess at the structure, which DFT may not use (20 atoms): 11 s on 4 vCPUs (AMD EPYC).", "r²SCAN single point, 5 runs (20 atoms, 24 k-points): from 14 s (light settings) to 30 s (spin-polarised, light settings) on 4 vCPUs (AMD EPYC), summing to 2.1 min.", "r²SCAN single point, 9 runs (spin-polarised): from 10 s (20 atoms, 24 k-points, light settings) to 26 s (20 atoms, 96 k-points) on 16 vCPUs (AMD EPYC), summing to 3.0 min.", "r²SCAN relaxation (20 atoms, 24 k-points, spin-polarised, 5 steps): 17 s on 16 vCPUs (AMD EPYC).", "r²SCAN single point with band energies, 2 runs (20 atoms, 96 k-points, spin-polarised): 36 s (bands at 7 k-points) and 65 s (bands at 106 k-points) on 16 vCPUs (AMD EPYC).", "Together these used 89 vCPU-minutes."]}}